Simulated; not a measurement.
{"formula": "Ti4Ni2O", "space_group": "Fd-3m", "property": "surface energy and work function", "of": {"face": "(1 0 0)", "terminations": ["Ti2O2, with 2 Ni at 0.49 Å beneath it as cut", "2 Ni, with Ti at 0.17 Å beneath it as cut"]}, "method": {"name": "r²SCAN on a slab", "program": "dft", "known_error": "In our r²SCAN tests on four faces of Fe and Ni, work functions were 0.25 to 1.0 eV too low, and Fe's mean surface energy matched measurement; other magnets' are untested."}, "notes": ["Those differ slightly, which adds to the error of any difference between the runs, and can by itself fail a check.", "The surface stress is rough: in our test on one face of a metal, it went from 0.8 to 1.9 N/m with the mesh and the thickness.", "The moments are sizes, for each element's outermost atoms, however deep those lie. Each is within a sphere whose radius is about 0.4 of its atom's shortest bond, so a change in that bond at the face changes the value by that alone.", "The cut breaks 28.3 Ti–Ni (2.43 to 2.95 Å), 28.3 Ti–Ti (2.93 to 3.01 Å) and 9.4 Ti–O (2.10 Å) bonds per nm², for the two new faces together.", "The slab's two sides differ, so its energy and stress are their means, and any pair of numbers is in the order of the terminations.", "The slab is bare and stoichiometric. A learned potential (PET-OMat) chose its cut and starting positions, from which r²SCAN relaxed it, with its middle held. A reconstruction may have been missed, and no other thickness was tried.", "The remaining notes are on the crystal's structure and ground state.", "r²SCAN can give a metal moments that are too large, or that the real one lacks, and can choose the wrong order."], "caution": "Some of these results are doubtful; see the notes after them.", "values": {"mean_surface_energy_J_per_m2": 2.43, "work_function_eV": [3.4, 4.06], "mean_tensile_surface_stress_averaged_over_directions_N_per_m": 2.4, "outer_atoms_move_out_from_slab_middle_A": [{"Ti": -0.08, "O": -0.28}, {"Ni": -0.19}], "moment_within_spheres_of_topmost_atoms_μB": [{"Ni": 0.02, "Ti": 0.34}, {"Ni": 0.03, "Ti": 0.52}], "their_moment_within_spheres_in_the_crystal_μB": [{"Ni": 0.42, "Ti": 0.09}, {"Ni": 0.42, "Ti": 0.46}]}, "structure": {"origin_choice": 2, "cell": {"a": 11.285}, "sites": [["Ti", "16c", 0, 0, 0], ["Ti", "48f", 0.4416, 0.125, 0.125], ["Ni", "32e", 0.207, 0.207, 0.207], ["O", "16d", 0.5, 0.5, 0.5]], "relaxed_in": "r²SCAN", "starting_structure": "a measured one from the Crystallography Open Database", "slab": {"atoms": 56, "thickness_A": 11.3, "surface_cell": {"a": 7.98, "b": 7.98, "gamma": 90.0}}}, "ground_state": {"method": "r²SCAN", "program": "dft", "energy_above_hull_meV_per_atom": 0, "magnetic_order": "ferromagnetic"}, "notes_on_the_results": {"notes": ["The slab was started in the crystal's magnetic order, and no other was tried, but the spins of some Ti atoms near a face turned over."]}, "run_times": {"this_property": ["The learned potential PET-OMat, first guess at the structure, which DFT may not use (28 atoms): 9 s on 4 vCPUs (AMD EPYC).", "The learned potential PET-OMat, screening and relaxations of candidate slabs, 3 runs (at most 96 atoms): from 72 s (1 face) to 2.2 min (4 faces) on 16 vCPUs (AMD EPYC), summing to 4.9 min.", "r²SCAN relaxation in a fixed cell, with its SCF unconverged (56 atoms, 25 k-points, spin-polarised, cell with vacuum, 2 steps): 53 min on 16 vCPUs (AMD EPYC).", "r²SCAN relaxation in a fixed cell (56 atoms, 25 k-points, spin-polarised, cell with vacuum, 7 steps): 3.6 h on 32 vCPUs (AMD EPYC).", "r²SCAN single point, 5 runs (spin-polarised): from 2.2 min (28 atoms, 490 k-points) to 5.1 min (84 atoms, 35 k-points, cell with vacuum) on 16 vCPUs (AMD EPYC), summing to 17 min.", "r²SCAN relaxation in a fixed cell, 2 runs (spin-polarised, cell with vacuum, 6 steps): 3.2 min (56 atoms, 25 k-points) and 6.5 min (84 atoms, 20 k-points) on 16 vCPUs (AMD EPYC).", "r²SCAN single point (56 atoms, 49 k-points, spin-polarised, cell with vacuum): 7.4 min on 16 vCPUs (AMD EPYC).", "Together these used 141 vCPU-hours.", "These runs were for 3 cuts of its faces together."]}}